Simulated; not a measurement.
{"material": "amorphous HfAl₂O₅", "defect": "Ru in place of Al", "method": "These results are calculated by density functional theory, in the hybrid HSE06 unless a key names another functional. The film is modelled by 6 periodic cells, with no surface, which were chosen from 8 for a low energy and a wide gap. First the learned potential PET-MAD-S 1.6 quenched them from the melt at about 70 K/ps, with springs to keep hot anions from pairing. r²SCAN then aged each by keeping whichever of over 100 local disturbances lowered it, and r²SCAN+rVV10 relaxed it to zero stress. Plain r²SCAN then relaxed its atoms once more. Each site is a random Al atom of a cell. The film only relaxes about the defect, and isn't melted or annealed with it, so an impurity that was there during growth may be bonded otherwise. Our plane-wave PAW DFT code relaxed each charge at fixed volume and spin, first in r²SCAN (500 eV) from distorted starts and from the neighbouring charges' structures, and then in HSE06 (450 eV) from the best of those, at the k-point (¼, ¼, ¼), with Γ too for the band edges. Spin–orbit coupling and zero-point motion are left out. Charged cells have Kumagai and Oba's correction, and vertical levels that of Gake et al., both in our own code, with the film's dielectric constants from perturbation theory in r²SCAN, at Γ in one to three of its cells.", "known_error": "In our tests, mostly on vacancies, H and main-group guests in oxides and nitrides, a site's thermodynamic level in HSE06 moved by 0.05 eV in VASP at the same structures (root mean square), by 0.2 in a cell four times as large, and by 0.2 with 60% more starts, which moved a mean of six sites by 0.1. Most hardly moved, and a few by 1 eV or more. Those starts moved HSE06's vertical levels by 0.4 eV, and formation energies in both HSE06 and r²SCAN by 0.2, apart from two sites in Si₃N₄. Where we compared them, HSE06's gaps of such cells lay from about 1.5 eV under measured ones (SiO₂ and AlN) to about 1 over (Nb₂O₅), so whether a level near an edge is in a real film's gap isn't settled.", "check_against_measurements": "In HSE06, eleven vertical levels in amorphous oxides were 0.9 eV from measured absorption, photoemission and detrapping energies (root mean square), which misses our bar of 0.6, though an absorption also has the attraction that these leave out. The error in a change was 1.2 eV, against 2.1 for predicting none. HSE06's thermodynamic levels in two silicate glasses failed against redox potentials in melts: under 80% of pairs were in order, and changes were worse than predicting none. A melt compensates each charge and these cells don't, and the errors follow the defect's charge, by about 1 eV for each unit.", "definitions": "A level is the Fermi level at which two relaxed charges are equal in energy, whatever barrier lies between them. A vertical level keeps the atoms of its first charge, and has no attraction between electron and hole. Each method's edges are its own highest filled and lowest empty levels of the same cell with nothing added. They can be tail states, and they and the film's own traps can lie on the miscoordinated atoms that a fast quench leaves. U is the level at which a charge gains an electron less that at which it loses one. It is given only at sites where every carrier is on or beside the defect, and the spin on the Ru changes in both steps with no bond between anions made or broken, so its mean needn't be the difference of the mean levels. A carrier counts as spread if under about half of it lies in a sphere of 15 atoms' volume. So small a cell can't hold a shallow, hydrogen-like state. A state with no unpaired electron is spin-restricted. Each method has its own state of each charge, which is the lowest that it found, except that one with a spread carrier has to be 0.7 eV lower to count, and one with a carrier trapped elsewhere 0.5 eV. Charges that weren't tried can be lower, as the film itself can trap further carriers. A bond is any contact within 0.45 Å of the covalent radii's sum that no third atom bridges at over 80°. Formation energies have the Fermi level at the method's own valence edge, and exchange atoms with hcp Ru and fcc Al. They leave out what the glass itself gained, where undoing the defect shows a gain. If the Ru held all the change, its formal valence would be the charge plus 3. An atom's spin or share is that in its Voronoi cell.", "charges_tried": ["+3", "+2", "+1", "0", "−1"], "site": "1 of 6", "place_angstrom": [9.04, 1.75, 6.68], "bonds_of_the_Al_that_was_there_in_r2scan": "O at 1.75, O at 1.84, O at 1.89, O at 1.97, O at 2.13, O at 2.23 Å", "the_host_cells_atoms_by_number_of_bonds_in_r2scan": {"Al": {"4": 7, "5": 19, "6": 2}, "Hf": {"5": 1, "6": 4, "7": 8, "8": 1}, "O": {"2": 2, "3": 48, "4": 20}}, "structure_before_relaxing_made_from_the_r2scan_host": {"lattice_angstrom": [[10.701, 0.429, -0.087], [0.432, 10.55, 0.058], [-0.091, 0.06, 11.03]], "positions_angstrom": {"Al1": [8.18, 1.33, 3.96], "Al2": [1.84, 8.14, 5.42], "Al3": [6.03, 7.65, 1.26], "Al4": [7.5, 6.1, 3.25], "Al5": [4.05, 1.26, 1.24], "Al6": [1.04, 1.0, 4.58], "Al7": [5.02, 3.07, 10.17], "Al8": [5.67, 1.06, 7.17], "Al9": [3.54, 5.79, 11.49], "Al10": [9.41, 4.62, 0.32], "Al11": [4.93, 4.91, 3.36], "Al12": [7.87, 7.43, 9.69], "Al13": [6.92, 3.25, 7.72], "Al14": [5.75, 8.58, 8.24], "Al15": [3.57, 0.97, 8.9], "Al16": [7.53, 7.32, 6.59], "Al17": [1.52, 2.68, 6.97], "Al18": [4.56, 9.72, 5.93], "Al19": [3.55, 9.8, 3.42], "Al20": [8.38, 9.15, 2.15], "Al21": [6.75, 5.09, 10.49], "Al22": [5.56, 7.41, 4.66], "Al23": [1.27, 4.99, 5.55], "Al24": [7.17, 3.0, 2.05], "Al25": [10.53, 2.21, 2.16], "Al26": [9.54, 9.46, 4.95], "Al27": [5.02, 1.67, 4.08], "Hf28": [1.59, 10.29, 7.63], "Hf29": [3.28, 8.94, -0.15], "Hf30": [6.68, 10.73, 10.71], "Hf31": [8.6, 4.65, 5.59], "Hf32": [10.26, 10.85, 10.45], "Hf33": [10.01, 4.77, 8.39], "Hf34": [0.98, 8.99, 2.26], "Hf35": [10.34, 6.63, 2.71], "Hf36": [1.98, 3.88, 2.41], "Hf37": [4.54, 4.37, 6.23], "Hf38": [2.85, 7.07, 8.22], "Hf39": [10.35, 7.93, 7.48], "Hf40": [1.39, 2.87, 10.62], "Hf41": [0.49, 6.99, 10.68], "O42": [7.77, 4.12, 0.75], "O43": [2.21, -0.12, 9.38], "O44": [5.91, 6.91, 2.87], "O45": [2.28, 8.47, 3.8], "O46": [3.92, 5.57, 7.66], "O47": [8.78, 2.19, 2.43], "O48": [4.36, 7.45, 0.81], "O49": [1.09, 3.23, 8.57], "O50": [11.25, 6.41, 8.71], "O51": [6.91, 9.18, 9.52], "O52": [6.84, 9.27, 1.28], "O53": [7.34, 1.5, 7.35], "O54": [7.25, 6.62, 4.98], "O55": [9.96, 6.26, 0.68], "O56": [0.4, 1.39, 6.24], "O57": [4.9, 4.82, 10.82], "O58": [1.22, 8.4, 8.51], "O59": [2.63, 2.28, 1.32], "O60": [0.47, 9.01, 6.15], "O61": [5.11, 2.75, 7.21], "O62": [5.61, 2.14, 0.77], "O63": [2.95, 10.68, 4.95], "O64": [8.56, 2.8, 5.08], "O65": [6.7, 4.52, 6.45], "O66": [4.15, 0.7, 2.89], "O67": [4.6, 5.9, 4.83], "O68": [1.1, 2.42, 3.57], "O69": [1.18, 7.02, 1.69], "O70": [2.02, 4.62, 0.33], "O71": [8.42, 10.05, 3.61], "O72": [3.07, 8.68, 6.64], "O73": [6.48, 3.74, 9.33], "O74": [4.26, 8.16, 9.1], "O75": [5.04, 10.22, 7.71], "O76": [9.79, 9.53, 1.17], "O77": [8.03, 0.95, 10.65], "O78": [5.19, 0.65, 5.5], "O79": [3.66, 5.06, 2.17], "O80": [6.91, 6.78, 0.01], "O81": [4.58, 10.53, 11.15], "O82": [8.78, 3.42, 7.53], "O83": [1.17, 5.21, 3.82], "O84": [10.11, 3.74, 10.13], "O85": [3.32, 2.5, 9.88], "O86": [9.06, 6.25, 7.04], "O87": [5.36, 1.34, 9.22], "O88": [10.69, 4.52, 6.23], "O89": [0.11, 0.19, 3.27], "O90": [10.96, 1.52, 0.46], "O91": [6.58, 1.87, 3.36], "O92": [1.4, 6.61, 6.29], "O93": [8.47, 5.59, 9.7], "O94": [8.94, 0.54, 5.42], "O95": [8.76, 8.59, 6.32], "O96": [2.52, 6.86, 10.29], "O97": [2.85, 9.69, 1.76], "O98": [2.57, 1.3, 7.43], "O99": [10.47, 8.35, 3.78], "O100": [6.9, 7.16, 8.23], "O101": [4.43, 3.36, 4.22], "O102": [6.62, 4.52, 2.99], "O103": [9.51, 8.24, 9.44], "O104": [2.5, 3.84, 6.05], "O105": [8.4, 7.4, 2.43], "O106": [5.84, 8.25, 6.37], "O107": [10.1, 0.73, 8.36], "O108": [1.08, 8.97, 11.05], "O109": [10.76, 3.94, 1.51], "O110": [9.09, 5.32, 3.73], "O111": [4.79, 8.92, 4.29], "Ru112": [9.04, 1.75, 6.68]}}, "gap_in_hse06_ev": 5.98, "gap_in_r2scan_ev": 4.72, "levels": [{"charges": "+3/+2", "above_valence_edge_in_hse06_ev": 0.48, "below_conduction_edge_in_hse06_ev": 5.5, "above_valence_edge_in_r2scan_ev": -0.68, "notes_on_hse06": ["Here a carrier lies mainly on the film's atoms beyond the defect's first neighbours at charge +3, in a trap that the film has anyway or that the defect made."]}, {"charges": "+2/+1", "above_valence_edge_in_hse06_ev": 1.34, "below_conduction_edge_in_hse06_ev": 4.64, "above_valence_edge_in_r2scan_ev": 0.84}, {"charges": "+1/0", "above_valence_edge_in_hse06_ev": 2.52, "below_conduction_edge_in_hse06_ev": 3.46, "above_valence_edge_in_r2scan_ev": 1.85}, {"charges": "0/−1", "above_valence_edge_in_hse06_ev": 3.86, "below_conduction_edge_in_hse06_ev": 2.12, "above_valence_edge_in_r2scan_ev": 3.08}], "vertical_levels": [{"from_charge": "+2", "to_charge": "+1", "above_valence_edge_in_hse06_ev": 2.29, "below_conduction_edge_in_hse06_ev": 3.69}, {"from_charge": "+1", "to_charge": "+2", "above_valence_edge_in_hse06_ev": 0.46, "below_conduction_edge_in_hse06_ev": 5.52}, {"from_charge": "+1", "to_charge": "0", "above_valence_edge_in_hse06_ev": 3.74, "below_conduction_edge_in_hse06_ev": 2.24}, {"from_charge": "0", "to_charge": "+1", "above_valence_edge_in_hse06_ev": 1.43, "below_conduction_edge_in_hse06_ev": 4.55}, {"from_charge": "0", "to_charge": "−1", "above_valence_edge_in_hse06_ev": 4.89, "below_conduction_edge_in_hse06_ev": 1.09}, {"from_charge": "−1", "to_charge": "0", "above_valence_edge_in_hse06_ev": 2.83, "below_conduction_edge_in_hse06_ev": 3.15}], "u_by_charge_in_hse06_ev": {"+1": 1.19, "0": 1.34}, "states_in_hse06": [{"charge": "+3", "unpaired_electrons": 2, "carriers": "some trapped elsewhere in the film", "lowest_of_the_charges_tried_at_fermi_levels": "below 0.48 eV", "formation_energy_in_r2scan_ev": 4.14, "correction_included_in_hse06_ev": 1.64, "bonds_of_the_added_Ru": "O at 1.80, O at 1.88, O at 1.94, O at 2.00, O at 2.03, O at 2.14 Å", "atoms_with_most_spin": [{"atom": "Ru112", "spin": 2.06}, {"atom": "O93", "spin": -0.81, "from_the_added_atom_angstrom": 4.9, "bonds": "Al at 1.97, Al at 2.09, Hf at 2.29 Å"}, {"atom": "O94", "spin": 0.29, "from_the_added_atom_angstrom": 1.8, "bonds": "Al at 1.80, Ru at 1.80, Al at 1.92 Å"}, {"atom": "O53", "spin": 0.15, "from_the_added_atom_angstrom": 1.9, "bonds": "Al at 1.83, Ru at 1.88, Al at 1.91 Å"}], "other_minima": [{"uncorrected_energy_over_this_in_hse06_ev": 0.0, "unpaired_electrons": 4}, {"uncorrected_energy_over_this_in_hse06_ev": 0.51, "unpaired_electrons": 2, "carriers": "on or beside the defect"}, {"uncorrected_energy_over_this_in_hse06_ev": 0.67, "unpaired_electrons": 0, "carriers": "on or beside the defect"}], "unpaired_electrons_tried_in_either_method": [0, 2, 4], "starts": {"HSE06": 4, "r²SCAN": 15}, "largest_force_ev_per_angstrom": 0.022, "relaxed_positions_of_atoms_that_moved_over_0.15_angstrom": {"Al10": [9.49, 4.46, 0.53], "Al12": [7.82, 7.62, 9.72], "O84": [10.11, 3.89, 10.13], "O93": [8.4, 5.74, 9.52]}}, {"charge": "+2", "unpaired_electrons": 3, "carriers": "on or beside the defect", "lowest_of_the_charges_tried_at_fermi_levels": "above 0.48 eV and below 1.34 eV", "formation_energy_in_r2scan_ev": 3.47, "correction_included_in_hse06_ev": 0.93, "bonds_of_the_added_Ru": "O at 1.80, O at 1.89, O at 1.93, O at 1.98, O at 2.04, O at 2.13 Å", "atoms_with_most_spin": [{"atom": "Ru112", "spin": 2.06}, {"atom": "O94", "spin": 0.28, "from_the_added_atom_angstrom": 1.8, "bonds": "Al at 1.79, Ru at 1.80, Al at 1.91 Å"}, {"atom": "O53", "spin": 0.15, "from_the_added_atom_angstrom": 1.9, "bonds": "Al at 1.82, Ru at 1.89, Al at 1.91 Å"}, {"atom": "O107", "spin": 0.14, "from_the_added_atom_angstrom": 2.0, "bonds": "Ru at 2.04, Hf at 2.17, Hf at 2.21 Å"}], "other_minima": [{"uncorrected_energy_over_this_in_hse06_ev": 0.51, "unpaired_electrons": 1}], "unpaired_electrons_tried_in_either_method": [1, 3], "starts": {"HSE06": 2, "r²SCAN": 12}, "largest_force_ev_per_angstrom": 0.034}, {"charge": "+1", "unpaired_electrons": 2, "carriers": "on or beside the defect", "lowest_of_the_charges_tried_at_fermi_levels": "above 1.34 eV and below 2.52 eV", "formation_energy_in_r2scan_ev": 4.3, "correction_included_in_hse06_ev": 0.31, "bonds_of_the_added_Ru": "O at 1.87, O at 1.93, O at 1.96, O at 2.03, O at 2.10, O at 2.13 Å", "atoms_with_most_spin": [{"atom": "Ru112", "spin": 1.55}], "unpaired_electrons_tried_in_either_method": [0, 2, 4], "starts": {"HSE06": 1, "r²SCAN": 10}, "largest_force_ev_per_angstrom": 0.02, "relaxed_positions_of_atoms_that_moved_over_0.15_angstrom": {"O82": [8.68, 3.54, 7.6]}}, {"charge": "0", "unpaired_electrons": 1, "carriers": "on or beside the defect", "lowest_of_the_charges_tried_at_fermi_levels": "above 2.52 eV and below 3.86 eV", "formation_energy_in_r2scan_ev": 6.15, "bonds_of_the_added_Ru": "O at 1.95, O at 2.00, O at 2.06, O at 2.07, O at 2.09, O at 2.29 Å", "atoms_with_most_spin": [{"atom": "Ru112", "spin": 0.83}], "other_minima": [{"uncorrected_energy_over_this_in_hse06_ev": 0.76, "unpaired_electrons": 3}], "unpaired_electrons_tried_in_either_method": [1, 3, 5], "starts": {"HSE06": 2, "r²SCAN": 13}, "largest_force_ev_per_angstrom": 0.02, "relaxed_positions_of_atoms_that_moved_over_0.15_angstrom": {"Al6": [0.74, 0.91, 4.55], "Al15": [3.61, 0.89, 9.06], "Al17": [1.72, 2.62, 7.04], "O56": [0.53, 1.48, 6.33], "O63": [2.7, 10.63, 4.93], "O68": [0.93, 2.4, 3.58], "O82": [8.64, 3.57, 7.59], "O89": [0.23, 0.17, 2.95], "O90": [10.95, 1.54, 0.3], "O94": [9.61, 0.69, 4.94], "O95": [8.78, 8.74, 6.31], "O98": [2.71, 1.25, 7.51], "Ru112": [9.19, 1.79, 6.63]}}, {"charge": "−1", "unpaired_electrons": 0, "carriers": "on or beside the defect", "lowest_of_the_charges_tried_at_fermi_levels": "above 3.86 eV", "formation_energy_in_r2scan_ev": 9.24, "correction_included_in_hse06_ev": -0.02, "bonds_of_the_added_Ru": "O at 2.06, O at 2.09, O at 2.11, O at 2.12, O at 2.14, O at 2.33 Å", "unpaired_electrons_tried_in_either_method": [0, 2, 4], "starts": {"HSE06": 1, "r²SCAN": 10}, "largest_force_ev_per_angstrom": 0.023, "relaxed_positions_of_atoms_that_moved_over_0.15_angstrom": {"Al6": [0.75, 0.92, 4.56], "Al15": [3.62, 0.89, 9.05], "Al17": [1.74, 2.63, 7.03], "O53": [7.25, 1.54, 7.23], "O56": [0.61, 1.48, 6.3], "O63": [2.73, 10.61, 4.92], "O64": [8.4, 2.75, 5.03], "O68": [0.94, 2.42, 3.58], "O71": [8.36, 10.07, 3.74], "O82": [8.63, 3.58, 7.61], "O89": [0.29, 0.19, 2.92], "O90": [10.96, 1.57, 0.3], "O94": [9.66, 0.7, 4.88], "O98": [2.72, 1.25, 7.53], "O107": [10.21, 0.66, 8.45], "Ru112": [9.23, 1.78, 6.64]}}]}